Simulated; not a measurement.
{"formula": "SnGeS2", "space_group": "Pmc2_1", "property": "electronic permittivity and Born charges", "method": {"name": "HSE06 perturbation theory, with the ions held, on the structure from r²SCAN+rVV10", "program": "dft", "known_error": "In our tests of HSE06 on 19 crystals without moments, the electronic permittivity was typically 2% from the measured one, and at worst 35% too low."}, "notes": ["The indices and the reflectance, at normal incidence, hold well below the gap and above the vibrations, and the polarisability is by Clausius and Mossotti's relation. A single permittivity is a mean over directions, and the single index and the reflectance follow from the mean electronic permittivity. The principal indices are listed lowest first, and the birefringence is their spread.", "Tensors have x along a and y in the plane of a and b, and a Born tensor is that of the atom at its site's listed position, with a row for each direction of the field. An element's sites are numbered in the structure's order.", "The structure's stability wasn't tested in HSE06.", "The values leave out spin–orbit coupling."], "caution": "Some of these results are doubtful; see the notes after them.", "structure": {"cell": {"a": 3.777, "b": 4.446, "c": 10.802}, "sites": [["Sn", "2a", 0, 0.1217, 0], ["Ge", "2b", 0.5, 0.3877, 0.2381], ["S", "2a", 0, 0.262, 0.7571], ["S", "2b", 0.5, 0.273, 0.4552]], "relaxed_in": "r²SCAN+rVV10", "starting_structure": "a calculated one from the Open Quantum Materials Database"}, "values": {"electronic_permittivity": 11.4, "refractive_index": 3.37, "principal_refractive_indices": [3.246, 3.415, 3.449], "birefringence": 0.203, "reflectance_below_the_gap": 0.294, "electronic_polarisability_Å3_per_formula_unit": 16.8, "electronic_permittivity_tensor": [[11.9, 0, 0], [0, 10.5, 0], [0, 0, 11.7]], "born_charges_e": [{"site": "Sn", "mean": 3.69, "tensor": [[3.52, 0, 0], [0, 3.66, -0.73], [0, 0.21, 3.89]]}, {"site": "Ge", "mean": 2.8, "tensor": [[3.33, 0, 0], [0, 2.09, -0.76], [0, 0.06, 3.0]]}, {"site": "S1", "mean": -3.3, "tensor": [[-3.78, 0, 0], [0, -2.6, 0.54], [0, 0.55, -3.51]]}, {"site": "S2", "mean": -3.2, "tensor": [[-3.06, 0, 0], [0, -3.15, 1.01], [0, 1.11, -3.38]]}]}, "ground_state": {"method": "r²SCAN+rVV10", "program": "dft", "energy_above_hull_meV_per_atom": 20, "magnetic_order": "none"}, "notes_on_the_results": {"notes": ["Those differ slightly, which adds to the error of any difference between the runs, and can by itself fail a check.", "The field's first k-mesh was too coarse, so HSE06's response is from a finer one.", "Light that passes straight through the layers has indices of 3.246 and 3.449, which differ by 0.203.", "Where the gap without exact exchange is narrow or closed, as it is here, HSE06's electronic permittivity can be far off.", "The remaining notes are on the crystal's structure and ground state.", "At its size, the gap in r²SCAN+rVV10 is typically 20 to 40% too narrow, by our tests, and can be under half the real one."]}, "run_times": {"this_property": ["HSE06 single point (8 atoms, 48 k-points): 33 s on 16 vCPUs (Intel Xeon).", "HSE06 DFPT permittivity and Born charges with their ground state (8 atoms, 48 k-points): 23 min on 16 vCPUs (Intel Xeon).", "r²SCAN DFPT permittivity and Born charges with their ground state (8 atoms, 48 k-points): 3.1 min on 4 vCPUs (Intel Xeon).", "r²SCAN DFPT permittivity and Born charges with their ground state (8 atoms, 120 k-points, 360-point k-mesh for the density and further k-points of its own for the field's response): 61 s on 16 vCPUs (AMD EPYC).", "HSE06 DFPT permittivity and Born charges with their ground state (8 atoms, 216 k-points, further k-points of its own for the field's response): 2.5 min on 32 vCPUs (Intel Xeon).", "Together these used 8.1 vCPU-hours."]}}